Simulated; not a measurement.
{"formula": "Li4In3RhO8", "space_group": "R-3m", "property": "effective masses", "method": {"name": "r²SCAN without spin–orbit coupling or phonons, as the bare bands' conductivity masses, averaged over each edge's carriers at 300 K", "program": "The DFT code and BoltzTraP2 26.3.1"}, "notes": ["A carrier's mass is the harmonic mean over directions.", "The distance to the next band is the least at one k-point, among the states within 0.1 eV of the edge.", "Spin–orbit coupling on its heavy atoms can change the masses markedly.", "The calculated cell is nearly 4 copies of a smaller one. That folds the bands, so the next band can be the same one, brought from another wavevector.", "The remaining notes are on the crystal's structure and ground state.", "The gap of an oxide of Zn, Cd, In or tetravalent Sn in r²SCAN is often half the real one."], "caution": "Some of these results are doubtful; see the notes after them.", "structure": {"cell": {"a": 6.264, "c": 14.813}, "sites": [["Li", "3a", 0, 0, 0], ["Li", "9e", 0.5, 0, 0], ["In", "9d", 0.5, 0, 0.5], ["Rh", "3b", 0, 0, 0.5], ["O", "6c", 0, 0, 0.2474], ["O", "18h", 0.1609, 0.8391, 0.579]], "relaxed_in": "r²SCAN", "starting_structure": "a calculated one, made by putting other elements into a structure from the Materials Project or the Crystallography Open Database and relaxing it with the learned potential PET-OMat"}, "values": {"electron_mass_mₑ": 1.3, "electron_masses_by_direction_mₑ": {"in the ab plane": 1.1, "along c": 1.9}, "electron_density_of_states_mass_mₑ": 2.7, "effective_density_of_conduction_states_at_300_K_per_cm3": 1.1e+20, "distance_to_the_next_conduction_band_eV": 0.71, "hole_mass_mₑ": 11, "hole_masses_by_direction_mₑ": {"in the ab plane": 10, "along c": 15}, "hole_density_of_states_mass_mₑ": 18, "effective_density_of_valence_states_at_300_K_per_cm3": 1.8e+21, "distance_to_the_next_valence_band_eV": 0.02}, "ground_state": {"method": "r²SCAN", "program": "dft", "energy_above_hull_meV_per_atom": 26, "magnetic_order": "none"}, "notes_on_the_results": {"notes": ["The gap of these bands, 2.18 eV, is well under HSE06's with spin–orbit coupling, 3.66, but HSE06 can overstate the gaps of such compounds, so either may be the nearer."], "on_the_method": {"known_error": "We have no test on bands as narrow as its holes', whose masses depend strongly on the functional, and whose real carriers often hop as small polarons."}}, "run_times": {"this_property": ["r²SCAN single point with band energies (16 atoms, 4×4×4 k-mesh, bands at 44 k-points): 13 s on 4 vCPUs (Intel Xeon).", "r²SCAN single point with band energies, 4 runs (16 atoms, 4×4×4 k-mesh): from 5 s (bands at 160 k-points) to 23 s (bands at 320 k-points) on 16 vCPUs, summing to 46 s.", "BoltzTraP2, band interpolation and Boltzmann transport (16 atoms, 5 bands, 431 irreducible k-points): 5 s on 4 vCPUs (Intel Xeon).", "Together these used 13 vCPU-minutes."]}}